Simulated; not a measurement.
{"formula": "NbVPd", "space_group": "P-1", "property": "optical response and colour of a metal", "method": {"name": "r²SCAN", "program": "dft", "known_error": "In our tests on 21 metals, its reflectance near 633 nm missed the measured one by 4 percentage points in the median, but by 19 to 28 in copper, TiN and AuAl₂, and in an earlier test by 38 in VN."}, "notes": ["The spectrum is that of independent particles, without local fields or spin–orbit coupling. The free electrons' damping isn't calculated, but taken as 0.1 eV. The transitions between bands are smeared by 0.1 eV, and their lifetimes, which would smooth peaks and dips, are left out.", "A reflectance is a flat surface's at normal incidence, and the colour is that of its mirror reflection in daylight. They and ε are means over polarisations. The film is free-standing and has that mean ε, and the sunlight is AM1.5G. The sphere is far smaller than the wavelength, and a value for a range is a mean over photon energy.", "The lowest plasmon is taken as the first energy at which ε₁ rises through zero with an ε₂ under 2, or under 5 if that zero is sharp. The strongest peak of energy loss can lie far higher. Over 8 eV ε₁ often grazes zero, so the plasmon can be many eV wide, and another zero could have counted. Its energy hasn't been tested against measurement."], "structure": {"cell": {"a": 2.735, "b": 5.417, "c": 6.589, "alpha": 98.16, "beta": 100.23, "gamma": 102.99}, "sites": [["Nb", "2i", 0.1748, 0.0873, 0.3223], ["V", "2i", 0.1476, 0.5821, 0.3468], ["Pd", "2i", 0.4346, 0.7358, 0.0088]], "relaxed_in": "r²SCAN", "starting_structure": "a calculated one from the Alexandria database"}, "values": {"unscreened_plasma_energy_of_free_electrons_eV": 4.46, "least_unscreened_plasma_energy_over_polarisations_eV": 3.79, "polarisation_of_plasmon_and_onset": "in the direction in which the crystal conducts best", "lowest_plasmon_eV": 11.08, "interband_onset_eV": null, "reflectance_percent": {"450 nm": 58, "550 nm": 63, "633 nm": 62, "650 nm": 63}, "permittivity_at_633_nm": {"ε1": -3.5, "ε2": 31}, "interband_ε2": {"0.5 eV": 98, "0.75 eV": 66, "1 eV": 55, "1.25 eV": 45, "1.5 eV": 36, "2 eV": 31, "3 eV": 20, "5 eV": 10}, "plasmonic_quality_−ε1/ε2_at_633_nm": 0.11, "colour_CIELAB": {"L*": 83, "a*": -1, "b*": 3, "C*": 4}, "sunlight_absorbed_by_an_opaque_piece_percent": 34, "daylight_through_a_10_nm_film_percent": 15, "width_of_hyperbolic_range_eV": 0.0, "absorption_of_a_small_sphere_in_water_um2_per_um3": {"400 to 700 nm": 11, "700 to 1350 nm": 3.5}, "mean_interband_ε2_from_800_to_2500_nm": 57}, "ground_state": {"method": "r²SCAN", "program": "dft", "energy_above_hull_meV_per_atom": 79, "magnetic_order": "none"}, "notes_on_the_results": {"notes": ["The free electrons' plasma energy is 4.46 eV (5.3 at 48° from a, 4.1 at 38° from b and 3.8 at 18° from c). The plasmon is given for light polarised in the direction in which the crystal conducts best. With the transitions between bands, the lowest plasmon lies at 11.08 eV, where that polarisation's ε₁ rises through zero and ε₂, with the free electrons' part, is 1.8.", "For light polarised in the direction in which the crystal conducts best, the ε₂ of the transitions between bands is already over 1 at 0.3 eV, the lowest energy that is looked at, so no onset is given. A clear window, in which it stays under 1 just above the plasmon, is looked for only where the plasmon lies under 5 eV.", "At 633 nm, depending on the polarisation, the reflectance runs from 60 to 64%, a contrast of 4 points.", "The absorption of a small sphere of it in water has no strong, clear peak between 0.5 and 5 eV, but rises to 48 μm² per μm³ by 5 eV. The sphere's plasmon needs ε₁ near −3.5 and a small ε₂.", "From 1.14 eV to 1.79 eV, ε₁ is negative for one polarisation and positive for another, and that is the widest of several such stretches. But to count as hyperbolic it has to be larger in size than ε₂ in both, and no such range is 0.05 eV wide. Within that stretch it comes nearest at 1.44 eV, where ε is −15 + 40i at 30° from b and 3.6 + 39i nearly perpendicular to the ab plane."]}, "run_times": {"this_property": ["r²SCAN single point with independent-particle optics (6 atoms, 672 k-points, 336-point k-mesh for the optics, 105 bands, k·p interpolation between the k-points): 53 s on 16 vCPUs (AMD EPYC)."]}}